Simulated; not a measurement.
{"formula": "Na3UO4", "space_group": "I4/mmm", "property": "relaxed structure and formation energy", "method": {"name": "r²SCAN+U (U = 1 eV on uranium)", "program": "dft", "known_error": "On oxides and halides of Ce and uranium in our tests, it missed measured formation enthalpies by 0.04 eV per atom on average."}, "notes": ["A learned potential took the relaxation's first steps, and DFT finished it. No distortion of lower symmetry was looked for, except any that an order of spins or orbitals brings, so the crystal may be unstable against one.", "The values with spin–orbit coupling rest on a further run, with no atom moved and the spins started along c. All the others leave it out.", "The hull is built from a list of measured and predicted phases of these elements, in the same method. Most of those were relaxed by a learned potential and then loosely by DFT, which in a few left the potential's cell as it was.", "The energies of the metals with a U, and of O₂, F₂ and Cl₂, each have a shift that is fitted to measured formation enthalpies.", "A label such as Na1 counts that element's sites, in the structure's order.", "The formation energy is relative to bcc Na, uranium's fitted energy and O₂'s fitted energy.", "The moments on uranium are the spins alone, without the orbital moment, which opposes the spin and is usually as large or larger. The real moments on uranium, and their order, may be quite different, or they may vanish.", "Uranium has no stable isotope, so this crystal is radioactive.", "Its gap is called direct or indirect in the zone of the magnetic cell, which is twice as large as the crystal's primitive cell and folds its bands.", "The formation energy isn't corrected for spin–orbit coupling.", "In our tests on UO₂, CeO₂ and CeF₃, the gap in r²SCAN+U was about 1 to 3 eV too narrow (against the measured gaps in Chen and Kaltsoyannis, J. Phys. Chem. C 126, 11426, 2022; Lukens et al., Chemical Science, 2023; and Itoh et al., Journal of Luminescence, 2009).", "With spin–orbit coupling a gap in r²SCAN+U is usually too narrow, so it needn't be nearer the real one than the gap without.", "r²SCAN+U can choose the wrong magnetic order, or give one to a crystal that really has none."], "caution": "Some of these results are doubtful; see the notes after them.", "values": {"formation_energy_eV_per_atom": -2.646, "energy_above_hull_meV_per_atom": 0, "band_gap_eV": 2.39, "gap_is_direct": true, "least_direct_gap_eV": 2.39, "density_g_per_cm3": 5.82, "volume_Å3_per_atom": 13.23, "magnetic_order": "antiferromagnetic", "kind_of_order_is_decided_in_this_method": true, "net_moment_μB_per_formula_unit": 0.0, "band_gap_with_spin_orbit_eV": 1.96, "dimensions_of_bonding": 3, "is_polar": false, "nearest_neighbours_Å": {"U–O": 1.99, "Na–O": 2.32}, "neighbours": {"Na1": "6 O (4 at 2.32 and 2 at 2.94 Å) [NaO₆ octahedron, uneven bonds]", "Na2": "6 O (4 at 2.37 and 2 at 2.46 Å) [NaO₆ octahedron, angles 78 to 102°]", "U": "6 O (2 at 1.99 and 4 at 2.32 Å, the nearest two 180° apart) [UO₆ octahedron, uneven bonds]", "O1": "4 Na (2 at 2.32 and 2 at 2.46 Å) and 2 U at 2.32 Å", "O2": "1 U at 1.99 Å and 5 Na (4 at 2.37 and 1 at 2.94 Å)"}, "shortest_distances_of_other_pairs_Å": {"Na–Na": 3.28, "Na–U": 3.28}, "lowest_mixture_of_other_formulas": [{"formula": "Na5UO5", "space_group": "C2/m", "share_of_atoms": 0.688, "formation_energy_eV_per_atom": -2.355, "structure_is_from": "Alexandria"}, {"formula": "NaUO3", "space_group": "Pnma", "share_of_atoms": 0.312, "formation_energy_eV_per_atom": -3.117, "structure_is_from": "the Materials Project"}], "energy_above_that_mixture_meV_per_atom": -53}, "measured": ["Measured on Na3UO4 (phase not stated): formation enthalpy -2025.1 kJ/mol (298 K)."], "structure": {"cell": {"a": 4.634, "c": 9.858}, "sites": [["Na", "2a", 0, 0, 0], ["Na", "4d", 0, 0.5, 0.25], ["U", "2b", 0, 0, 0.5], ["O", "4c", 0, 0.5, 0], ["O", "4e", 0, 0, 0.2985]], "relaxed_in": "r²SCAN+U (U = 1 eV on uranium)", "before_relaxation": {"source": "a guess, made by putting other elements into another crystal's structure, and relaxing or resizing it with learned potentials", "space_group": "I4/mmm", "cell": {"a": 4.598, "c": 10.069}, "sites": [["Na", "2a", 0, 0, 0], ["Na", "4d", 0, 0.5, 0.25], ["U", "2b", 0, 0, 0.5], ["O", "4c", 0, 0.5, 0], ["O", "4e", 0, 0, 0.302]]}}, "notes_on_the_results": {"notes": ["Through its 6 O, Na1 shares edges with 8 Na and 4 U, and corners with 4 Na (Na–O–Na 180°) and 2 U. Through its 6 O, Na2 shares edges with 8 Na and 4 U, and corners with 6 Na (Na–O–Na 157 to 180°). Through its 6 O, U shares edges with 12 Na, and corners with 2 Na and 4 U (U–O–U 180°).", "Another structure of this formula, one built by analogy with a form of Na₃NpO₄, in space group Fmmm, lies 1 meV per atom below the crystal, which counts as a tie, and has nearly the same volume.", "The relaxed crystal is itself among the listed phases, one built by analogy with a form of Li₃UO₄.", "Occupations of the f shells' natural orbitals, out of 1 for each spin, with U = 1 eV on uranium: U, majority 1.00, 0.38, 0.17 × 2, 0.09 × 2, 0.05 and minority 0.30, 0.14 × 2, 0.08 × 2, 0.05, 0.00. These 5f orbitals are found without spin–orbit coupling, which would mix them, so the real states are combinations of them.", "The electrons with a U may settle in several states, and this is the lowest that a search found in this cell."]}, "run_times": {"relaxation_and_ground_state": ["The learned potential PET-OMat, first guess at the structure, which DFT may not use (8 atoms): 7 s on 4 vCPUs (AMD EPYC).", "r²SCAN+U single point, 13 runs: from 7 s (8 atoms, 75 k-points, light settings) to 47 s (8 atoms, 432 k-points, spin-polarised) on 4 vCPUs (Intel Xeon), summing to 4.2 min.", "r²SCAN+U single point (16 atoms, 216 k-points, spin-polarised): 13 s on 16 vCPUs (AMD EPYC).", "r²SCAN+U search for the lowest filling of the orbitals, 2 runs (spin-polarised, light settings): 15 s (16 atoms, 3×3×3 k-mesh) and 48 s (8 atoms, 32 k-points) on 4 vCPUs (Intel Xeon).", "r²SCAN+U relaxation (8 atoms, 75 k-points, spin-polarised, 6 steps): 48 s on 4 vCPUs (Intel Xeon).", "r²SCAN+U single point with band energies, 2 runs (16 atoms, 216 k-points, spin-polarised): 16 s (bands at 19 k-points) and 35 s (bands at 77 k-points) on 16 vCPUs (Intel Xeon).", "r²SCAN+U single point with band energies (16 atoms, 36 k-points, bands at 11 k-points, spin-polarised): 42 s on 4 vCPUs (Intel Xeon).", "r²SCAN+U+SOC single point with band energies, 2 runs (16 atoms, 36 k-points): 36 s (bands at 11 k-points) and 7.9 min (with a search for the band edges over many further k-points) on 16 vCPUs.", "Together these used 3.0 vCPU-hours."]}}